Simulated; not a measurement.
{"formula": "Cu2V2O7", "space_group": "C2/c", "property": "effective masses", "method": {"name": "r²SCAN without spin–orbit coupling or phonons, as the bare bands' conductivity masses, averaged over each edge's carriers at 300 K", "program": "The DFT code and BoltzTraP2 26.3.1", "known_error": "We have no test on magnets or on bands as narrow as its electrons' and holes', whose masses depend strongly on the functional, and whose real carriers often hop as small polarons."}, "notes": ["A carrier's mass is the harmonic mean over directions.", "The distance to the next band is the least at one k-point, among the states within 0.1 eV of the edge.", "The moments are held in their order, which a real crystal may have lost at 300 K. Another order, even of nearly the same energy, can halve or double a heavy mass.", "Coordinates of k are in the reciprocal axes of the conventional cell.", "The remaining notes are on the crystal's structure and ground state.", "r²SCAN can choose the wrong magnetic order, or give one to a crystal that really has none."], "caution": "Some of these results are doubtful; see the notes after them.", "values": {"electron_mass_mₑ": 3.6, "electron_masses_by_direction_mₑ": {"at 4° from c": 2.4, "along b": 2.9, "at 4° from the normal to the bc plane": 14}, "electron_density_of_states_mass_mₑ": 5.2, "effective_density_of_conduction_states_at_300_K_per_cm3": 3e+20, "conduction_bottom_at": "near k = (0.24, 0, −0.49)", "distance_to_the_next_conduction_band_of_its_spin_eV": 0.05, "hole_mass_mₑ": 12, "hole_masses_by_direction_mₑ": {"at 7° from the normal to the bc plane": 8.9, "along b": 14, "at 7° from c": 15}, "hole_density_of_states_mass_mₑ": 7.6, "effective_density_of_valence_states_at_300_K_per_cm3": 5.2e+20, "valence_top_at": "zone-boundary point k = (0, 1, 0)", "distance_to_the_next_valence_band_of_its_spin_eV": 0.01}, "structure": {"cell": {"a": 7.75, "b": 7.951, "c": 10.087, "beta": 109.86}, "sites": [["Cu", "8f", 0.1889, 0.0714, 0.4856], ["V", "8f", 0.2211, 0.2797, 0.7861], ["O", "4e", 0, 0.6307, 0.25], ["O", "8f", 0.1237, 0.0903, 0.1023], ["O", "8f", 0.2741, 0.405, 0.1371], ["O", "8f", 0.2394, 0.2512, 0.3731]], "relaxed_in": "r²SCAN", "starting_structure": "a calculated one from the Materials Project"}, "ground_state": {"method": "r²SCAN", "program": "dft", "energy_above_hull_meV_per_atom": 0, "magnetic_order": "antiferromagnetic"}, "notes_on_the_results": {"notes": ["HSE06 puts the conduction bottom at zone-boundary point k = (0, 0, 0.5), so the electrons' masses may differ from these.", "The gap of these bands, 1.37 eV, is well under HSE06's, 3.57, but HSE06 can overstate the gaps of such compounds, so either may be the nearer.", "The remaining notes are on the crystal's structure and ground state.", "The crystal's relaxation moved far from the starting structure.", "Without a U, the gap in r²SCAN of a compound with moments on an open d shell can be several times too narrow."]}, "run_times": {"this_property": ["r²SCAN single point with band energies, 6 runs (22 atoms, 144 k-points, spin-polarised): from 35 s (bands at 1 k-point) to 1.9 min (bands at 295 k-points) on 16 vCPUs (AMD EPYC), summing to 7.9 min.", "BoltzTraP2, band interpolation and Boltzmann transport (22 atoms, 18 bands, 342 irreducible k-points): 9 s on 4 vCPUs (AMD EPYC).", "Together these used 2.1 vCPU-hours."]}}